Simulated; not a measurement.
{"formula": "Sc3MgIr2", "space_group": "P4/mmm", "property": "Mössbauer parameters", "of": {"nucleus": "193Ir"}, "method": {"name": "r²SCAN", "program": "dft", "known_error": "These runs use's own PAW data, which differ from the ground state's."}, "notes": ["Spin–orbit coupling is left out, which can move the gradients at and beside Ir. In our tests it moved some heavy elements' by next to nothing, and Bi's in Bi₂Se₃ by over half."], "values": {"sites": {"Ir": {"isomer_shift_mm_per_s": 1.47, "quadrupole_splitting_mm_per_s": 1.22, "Vzz_1e21_V_per_m2": 7.94, "asymmetry": 0, "Vzz_axis": "along c"}}}, "structure": {"cell": {"a": 3.128, "c": 11.889}, "sites": [["Sc", "1a", 0, 0, 0], ["Sc", "2g", 0, 0, 0.2809], ["Mg", "1d", 0.5, 0.5, 0.5], ["Ir", "2h", 0.5, 0.5, 0.1448]], "relaxed_in": "r²SCAN", "starting_structure": "a calculated one, made by putting other elements into a structure from the Materials Project or the Crystallography Open Database and relaxing it with the learned potential PET-OMat"}, "ground_state": {"method": "r²SCAN", "program": "dft", "energy_above_hull_meV_per_atom": 31, "magnetic_order": "none"}, "notes_on_the_results": {"notes": ["The parameters are for atoms at rest. Velocities are for the γ ray of 73 keV. The splitting has the sign of eQVzz, for the ground level's tabulated quadrupole moment Q of +751 mb (Stone, IAEA, INDC(NDS)-0833, 2021).", "By Löwdin's projections in the DFT code, Ir's d orbitals hold 8.10 electrons, and dxy + dx²−y² − (dxz + dyz)/2 − dz² is −0.08, with z along the axis of Vzz. These counts move charge from anions to cations, so they compare only between sites with like neighbours, and to about 0.03 electron. A positive imbalance makes Vzz more positive, but uneven p orbitals, which aren't counted, often outweigh it.", "The isomer shift is against Ir metal, from the density at the nucleus by a straight line that is fitted to the measured shifts of 7 sites. So few sites make the known error itself unsure, and five of them are complex ions, which we calculated in salts of our own choice."]}, "run_times": {"this_property": ["r²SCAN single point with electric field gradients (6 atoms, 3,380 k-points): 66 s on 4 vCPUs (Intel Xeon).", "r²SCAN single point with electric field gradients on a coarser k-mesh as a check (6 atoms, 1,600 k-points): 29 s on 4 vCPUs (Intel Xeon).", "r²SCAN single point (6 atoms, 726 k-points): 12 s on 4 vCPUs (AMD EPYC).", "Together these used 7.1 vCPU-minutes."]}}